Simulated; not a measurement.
{"formula": "AmGe2VO7", "space_group": "C2", "property": "magnetic ground state among collinear orders", "method": {"name": "r²SCAN+U (U = 1 eV on V)", "program": "dft", "known_error": "On oxides and halides with a U in our tests, it told rightly whether a magnet has a net moment or is an antiferromagnet in 158 of 184, missed measured ordered moments by 0.3 μB on average, and gave an order to 10 of 11 that really have none."}, "notes": ["The moments are spins alone, and a site's is that within a sphere whose radius is about 0.4 of its atom's shortest bond.", "The values with spin–orbit coupling rest on a further run, with no atom moved and the spins started along c. All the others leave it out.", "Nearly all the compounds of Am from which the hull is built are copies of like elements' compounds, so a missing competing phase is likelier than usual.", "A partly filled 5f shell has several states in r²SCAN, and a calculation can end in one that is up to 0.1 eV per atom above the lowest, with another gap and another ranking of the magnetic orders. In our tests against measurement, r²SCAN bound trivalent americium too weakly, by about 0.8 eV for each Am atom, and tetravalent by 0.4. So it can make americium divalent where it really isn't.", "The moments on americium are the spins alone, without the orbital moment. In trivalent americium, the usual kind, the orbital moment cancels the spin, so americium may really have no moment.", "r²SCAN puts the filled 5f levels of americium too high and the empty ones too low, so the real gap may be much wider than r²SCAN's, as it was by 1.5 to 2 eV in our tests of three dioxides.", "With spin–orbit coupling a gap in r²SCAN+U is usually too narrow, so it needn't be nearer the real one than the gap without."], "caution": "Some of these results are doubtful; see the notes after them.", "structure": {"cell": {"a": 6.902, "b": 8.652, "c": 4.819, "beta": 99.6}, "sites": [["Am", "2a", 0, 0, 0], ["Ge", "4c", 0.224, 0.2774, 0.4232], ["V", "2a", 0, 0.5992, 0], ["O", "2b", 0, 0.1959, 0.5], ["O", "4c", 0.1141, 0.7855, 0.2602], ["O", "4c", 0.1938, 0.4474, 0.2289], ["O", "4c", 0.219, 0.6263, 0.7924]], "relaxed_in": "r²SCAN+U (U = 1 eV on V)", "starting_structure": "a guess, made by putting other elements into another crystal's structure, with its cell estimated from like compounds, by learned potentials and a fit to DFT's volumes"}, "values": {"magnetic_order": "ferromagnetic", "kind_of_order_is_decided_in_this_method": false, "net_moment_μB_per_formula_unit": 8.0, "magnetisation_T": 0.66, "site_moments_μB": {"Am": 5.41, "V": 1.53}, "with_spin_orbit": {"sizes_of_spin_moments_μB": {"Am": 5.22, "V": 1.54}, "net_spin_moment_μB_per_formula_unit": 7.83}, "without_it_on_the_same_k_points": {"sizes_of_spin_moments_μB": {"Am": 5.41, "V": 1.53}, "net_spin_moment_μB_per_formula_unit": 8.0}, "list_of_orders": [{"order": "parallel spins", "energy_meV_per_magnetic_atom": 0}, {"order": "spins opposed in none of the Am–V pairs at 3.47 Å, none at 3.56 Å and all of the Am–Am pairs at 4.82 Å", "energy_meV_per_magnetic_atom": 0.8}, {"order": "spins opposed in none of the Am–V pairs at 3.47 Å, half at 3.56 Å and half of the Am–Am pairs at 4.82 Å", "energy_meV_per_magnetic_atom": 3.8}, {"order": "spins opposed in all of the Am–V pairs at 3.47 Å, none at 3.56 Å and all of the Am–Am pairs at 4.82 Å", "energy_meV_per_magnetic_atom": 4.9}, {"order": "Am opposed to V (spins opposed in all of the Am–V pairs at 3.47 Å, all at 3.56 Å and none of the Am–Am pairs at 4.82 Å)", "energy_meV_per_magnetic_atom": 13.5}]}, "ground_state": {"method": "r²SCAN+U", "program": "dft", "energy_above_hull_meV_per_atom": 34}, "notes_on_the_results": {"notes": ["By their coarse meshes of k-points, the list's energies can be several meV off.", "The magnetic order is undecided, since the lowest states are too close to rank with confidence. The values are for one of them.", "This is the lowest state found from 14 collinear starts. The list's distances and energies, per Am or V atom, are from rougher runs with fewer k-points, on the structure relaxed from parallel spins. In the rougher runs, an opposed order at +0.8 meV per Am or V atom has a gap in r²SCAN+U that is 0.09 eV wider than parallel spins'. The list leaves out further states, from +4.4 up.", "The electrons with a U may settle in several states, and this is the lowest that a search found in this cell."]}}